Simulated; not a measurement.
{"formula": "Ni5RuAl6", "space_group": "Cmmm", "property": "plasma frequency and Fermi velocity", "method": {"name": "r²SCAN", "program": "The DFT code and BoltzTraP2 26.3.1", "known_error": "In our tests on 28 metals, its plasma frequencies missed the measured ones by 13% in the median and were mostly too high, most of all in the magnets Fe and FeSn, at 1.7 and 2.6 times the measured."}, "notes": ["BoltzTraP2 interpolated the bands from 1632 irreducible k-points. The sums over the Fermi surface are at 300 K, without spin–orbit coupling. The plasma frequency is Drude's, unscreened. All electrons are taken to have one mean free path λ, which isn't calculated. Correlations that make electrons heavier are left out."], "structure": {"cell": {"a": 4.093, "b": 12.3, "c": 5.73}, "sites": [["Ni", "2a", 0, 0, 0], ["Ni", "4i", 0, 0.3314, 0], ["Ni", "4j", 0, 0.3332, 0.5], ["Ru", "2d", 0, 0, 0.5], ["Al", "4l", 0, 0.5, 0.2438], ["Al", "8n", 0, 0.1683, 0.2472]], "relaxed_in": "r²SCAN", "starting_structure": "a calculated one from the Alexandria database"}, "values": {"plasma_frequency_eV": 4.96, "rms_fermi_velocity_1e5_m_per_s": 5.05, "resistivity_times_mean_free_path_1e-16_ohm_m2": 10.9, "lowest_plasma_frequency_eV": 4.6, "highest_plasma_frequency_eV": 5.38, "resistivity_times_mean_free_path_along_best_axis_1e-16_ohm_m2": 9.6, "resistivity_times_mean_free_path_along_worst_axis_1e-16_ohm_m2": 12.0}, "ground_state": {"method": "r²SCAN", "program": "dft", "energy_above_hull_meV_per_atom": 25, "magnetic_order": "none"}, "notes_on_the_results": {"notes": ["The plasma frequency is 5.38 eV along a, 4.88 along b and 4.60 along c, with a root mean square of 4.96. On their own k-mesh, these sums have 0.44 states per eV and atom at the Fermi level.", "The resistivity times λ is 9.60 × 10⁻¹⁶ Ω m² along a, 11.5 along b and 12.0 along c, with a harmonic mean of 10.9."]}, "run_times": {"this_property": ["r²SCAN single point with band energies, 8 runs (12 atoms, 320 k-points): from 8 s (bands at 99 k-points) to 18 s (bands at 622 k-points) on 16 vCPUs (AMD EPYC), summing to 1.7 min.", "BoltzTraP2, band interpolation and Boltzmann transport, 4 runs (12 atoms): from 8 s (6 bands, 99 irreducible k-points) to 26 s (7 bands, 1,632 irreducible k-points) on 4 vCPUs, summing to 53 s.", "Together these used 31 vCPU-minutes."]}}